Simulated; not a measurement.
{"formula": "Cu2InAlSeS3", "space_group": "P1", "property": "Seebeck coefficient against doping and temperature", "of": {"carriers": "holes"}, "method": {"name": "Boltzmann equation at a constant relaxation time, on r²SCAN's bands with spin–orbit coupling", "program": "The DFT code and BoltzTraP2 26.3.1"}, "notes": ["BoltzTraP2 interpolated the bands from 596 k-points that symmetry leaves distinct, and misses further points near the edges by about 2 meV.", "Each mass is that of one parabolic band with as many holes and the same conductivity or Seebeck coefficient. Those are of the holes alone, and count the undoped crystal's own among them.", "The values without an axis are for grains of all orientations side by side. In so low a symmetry the axes are the conductivity's principal ones, which are found anew at each doping and temperature.", "While one sign of carrier conducts, the coefficient depends on how the relaxation time changes with energy, and not on its length. The second set of values has scattering in proportion to the density of states, which in doped crystals missed measurements by more, nearly always falling short, and sometimes had the wrong sign.", "Doping only moves the Fermi level in the static crystal's bands, which is crude at 10²¹ per cm³. Phonon drag and polarons are left out, and whether the crystal can be so doped or so heated isn't calculated.", "The remaining notes are on the crystal's structure and ground state.", "r²SCAN puts Cu's and Ag's filled d levels too high, so such a compound's gap is typically 0.6 to 1.1 eV too narrow, and can close."], "caution": "Some of these results are doubtful; see the notes after them.", "structure": {"cell": {"a": 5.475, "b": 5.48, "c": 6.693, "alpha": 113.85, "beta": 114.16, "gamma": 90.2}, "sites": [["Cu", "1a", 0, 0, 0], ["Cu", "1a", 0.2052, 0.7333, 0.4714], ["In", "1a", 0.7319, 0.26, 0.4843], ["Al", "1a", 0.4743, 0.516, 0.9921], ["Se", "1a", 0.5916, 0.1204, 0.7517], ["S", "1a", 0.1283, 0.6495, 0.753], ["S", "1a", 0.3371, 0.392, 0.2228], ["S", "1a", 0.8527, 0.8568, 0.2224]], "relaxed_in": "r²SCAN", "starting_structure": "a calculated one from the Open Quantum Materials Database"}, "values": {"net_doping_per_cm3": [1e+18, 1e+19, 1e+20, 1e+21], "seebeck_coefficient_microvolt_per_K": {"300 K": [575, 379, 203, 98], "600 K": [718, 521, 328, 164], "900 K": [613, 586, 392, 206]}, "seebeck_coefficient_with_scattering_by_density_of_states_microvolt_per_K": {"300 K": [484, 289, 113, 29], "600 K": [604, 409, 218, 71], "900 K": [-535, 397, 291, 120]}, "seebeck_coefficient_by_axis_microvolt_per_K": {"best conducting": {"300 K": [551, 354, 176, 78], "600 K": [685, 488, 296, 143], "900 K": [637, 562, 368, 190]}, "second": {"300 K": [616, 420, 238, 107], "600 K": [744, 546, 351, 174], "900 K": [596, 599, 404, 214]}, "third": {"300 K": [653, 457, 278, 124], "600 K": [775, 577, 380, 189], "900 K": [589, 616, 421, 224]}}, "conductivity_over_relaxation_time_1e18_per_ohm_m_s": {"300 K": [0.025, 0.25, 2.3, 18], "600 K": [0.018, 0.18, 1.8, 15], "900 K": [0.016, 0.14, 1.4, 13]}, "conductivity_over_relaxation_time_by_axis_1e18_per_ohm_m_s": {"best conducting": {"300 K": [0.052, 0.51, 4.4, 24], "600 K": [0.03, 0.29, 2.8, 20], "900 K": [0.022, 0.2, 2.0, 16]}, "second": {"300 K": [0.015, 0.15, 1.6, 16], "600 K": [0.015, 0.15, 1.5, 14], "900 K": [0.015, 0.13, 1.2, 12]}, "third": {"300 K": [0.008, 0.081, 0.88, 13], "600 K": [0.011, 0.11, 1.1, 12], "900 K": [0.012, 0.1, 1.0, 10]}}, "undoped_seebeck_coefficient_microvolt_per_K": {"600 K": -639, "900 K": -436}, "undoped_seebeck_coefficient_with_scattering_by_density_of_states_microvolt_per_K": {"600 K": -836, "900 K": -538}, "undoped_seebeck_coefficient_by_axis_microvolt_per_K": {"best conducting": {"600 K": -546, "900 K": -413}, "second": {"600 K": -685, "900 K": -452}, "third": {"600 K": -703, "900 K": -443}}, "undoped_conductivity_over_relaxation_time_1e18_per_ohm_m_s": {"600 K": 0.0003, "900 K": 0.016}, "undoped_conductivity_over_relaxation_time_by_axis_1e18_per_ohm_m_s": {"best conducting": {"600 K": 0.00033, "900 K": 0.017}, "second": {"600 K": 0.0003, "900 K": 0.017}, "third": {"600 K": 0.00027, "900 K": 0.015}}, "undoped_carriers_of_each_sign_per_cm3": {"600 K": 2000000000000000.0, "900 K": 1.2e+17}, "fermi_level_below_the_valence_band_top_eV": {"300 K": [-0.11, -0.05, 0.02, 0.14], "600 K": [-0.29, -0.17, -0.05, 0.1], "900 K": [-0.5, -0.33, -0.15, 0.05]}, "conductivity_mass_in_electron_masses": {"300 K": [1.1, 1.1, 1.2, 1.6], "600 K": [1.5, 1.5, 1.6, 1.8], "900 K": [2.0, 2.0, 2.0, 2.2]}, "seebeck_mass_in_electron_masses": {"300 K": [1.9, 1.9, 2.1, 3.5], "600 K": [2.9, 2.9, 3.0, 3.5], "900 K": [3.2, 3.2, 3.2, 3.4]}, "highest_power_factor_over_relaxation_time_1e10_W_per_m_K2_s": {"300 K": 17, "600 K": 41, "900 K": 54}, "doping_at_that_power_factor_per_cm3": {"300 K": 1e+21, "600 K": 1e+21, "900 K": 1e+21}, "seebeck_coefficient_at_that_power_factor_microvolt_per_K": {"300 K": 98, "600 K": 164, "900 K": 206}, "with_a_coefficient_of_at_least_100_microvolt_per_K": {"highest_power_factor_over_relaxation_time_1e10_W_per_m_K2_s": {"300 K": 17}, "doping_at_that_power_factor_per_cm3": {"300 K": 9e+20}, "seebeck_coefficient_at_that_power_factor_microvolt_per_K": {"300 K": 101}}, "gap_of_these_bands_eV": 1.02}, "ground_state": {"method": "r²SCAN", "program": "dft", "energy_above_hull_meV_per_atom": 25, "magnetic_order": "none"}, "notes_on_the_results": {"notes": ["The undoped crystal's own electrons and holes change the coefficient by 10 μV/K or more up to 10¹⁸ per cm³ at 900 K, and the second set's often at heavier doping and lower temperature too. Those values hang on the gap, and on giving electrons and holes the same relaxation time. r²SCAN usually makes a gap too narrow. HSE06 gives these bands a gap of 1.87 eV.", "The bands have a gap of 1.02 eV, against a gap of 1.03 eV without spin–orbit coupling.", "Within 0.3 eV of their top, the valence bands have maxima at Γ (one valley), at Γ (one valley, 0.08 eV lower) and at Γ (one valley, 0.12 eV lower).", "The undoped values hang on the gap, and the coefficient above all on the assumption that electrons and holes have the same relaxation time. At 600 K they hold only for a perfect crystal, since a real one's defects can outnumber so few carriers. At 600 K the coefficient can be tens of μV/K off, since the sums count no state over 18 kT from the Fermi level. At 300 K the gap is too wide for the sums to give them.", "The highest power factor is sought among the dopings of 10¹⁷ to 10²¹ per cm³ that give the coefficient the carriers' own sign, and leave the Fermi level within 0.5 eV of the gap. At 300, 600 and 900 K it is still rising at one of those limits. At 300 K its coefficient is under 100 μV/K in size, so the carriers' own conduction of heat would leave a poor thermoelectric."], "on_the_method": {"known_error": "In our only tests with gaps over 1 eV in r²SCAN, on three oxides and TiCoSb, whose gaps reach 2.2 eV, it fell short of all 14 measured coefficients, typically by a third."}}, "run_times": {"this_property": ["r²SCAN+SOC single point with band energies, 3 runs (8 atoms, 72 k-points): from 40 s (bands at 148 k-points) to 72 s (bands at 179 k-points) on 16 vCPUs (AMD EPYC), summing to 3.0 min.", "BoltzTraP2, band interpolation and Boltzmann transport (8 atoms, 16 bands, 596 irreducible k-points): 22 s on 4 vCPUs (AMD EPYC).", "BoltzTraP2, band interpolation and search for valleys (8 atoms, 16 bands, 596 irreducible k-points): 14 s on 4 vCPUs (AMD EPYC).", "Together these used 50 vCPU-minutes."]}}